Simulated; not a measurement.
{"formula": "Ga2GeO4", "space_group": "Ama2", "property": "second-order optical susceptibility", "method": {"name": "r²SCAN perturbation theory to third order, for the electrons at low frequency with the ions held", "program": "The DFT code, with our own scripts for the figures over directions", "known_error": "In our tests on 17 crystals with gaps over 1.5 eV in r²SCAN, a main entry was typically 15% from the one measured with infrared light and at worst 3 times it, in NaNO₂, and small entries were far rougher."}, "notes": ["The response has local fields but no excitons, and keeps r²SCAN's own gap, which is about 3.9 eV on its k-mesh, though a mesh can miss the band edges.", "d is half of χ⁽²⁾, in Voigt's notation with x, y and z along a, b and c. Symmetry, and Kleinman's at low frequency, gives the entries that aren't listed, and all change sign in the inverted crystal.", "A powder's d is Kurtz and Perry's root mean square over orientations, which ignores phase matching. The largest d is a size, without its sign.", "The remaining notes are on the crystal's structure and ground state.", "The gap in r²SCAN is typically 20 to 30% too narrow, by our tests."], "structure": {"cell": {"a": 8.284, "b": 9.78, "c": 5.077}, "sites": [["Ga", "8c", 0.0505, 0.1667, 0], ["Ge", "4b", 0.25, 0.0807, 0.4879], ["O", "4a", 0, 0, 0.1148], ["O", "4b", 0.25, 0.1902, 0.1768], ["O", "8c", 0.0786, 0.1971, 0.6438]], "relaxed_in": "r²SCAN", "starting_structure": "a guess, made by putting other elements into another crystal's structure, and relaxing or resizing it with learned potentials"}, "values": {"powder_d_pm_per_V": 2.53, "largest_d_with_pump_and_harmonic_polarised_alike_pm_per_V": 4.73, "light_polarised_for_that_d": "along c", "d_pm_per_V": {"d33": -4.73, "d31": -1.63, "d32": -0.33}, "refractive_indices_for_light_polarised": {"along a": 1.888, "along b": 1.834, "along c": 1.931}, "miller_ratio_pm_per_V": 0.152}, "ground_state": {"method": "r²SCAN", "program": "dft", "energy_above_hull_meV_per_atom": 124, "magnetic_order": "none"}, "notes_on_the_results": {"notes": ["Miller's ratio is the powder's d over the cube of the mean linear susceptibility. The run bounds its own numerical error at 0.01 pm/V in an entry of d."]}, "run_times": {"this_property": ["r²SCAN DFPT Raman tensors and χ⁽²⁾ with their ground state (14 atoms, 18 k-points, 75-point k-mesh for the density and further k-points of its own for the field's response): 38 s on 16 vCPUs (AMD EPYC)."]}}